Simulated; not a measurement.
{"pair": "F–Ru", "atomic_numbers": [9, 44], "series": ["Short-range repulsion between F and another atom", "Short-range repulsion between Ru and another atom"], "about": "The energy of two neutral atoms as they're pushed together, over that of the separate atoms in the same method. It sets how an ion scatters and slows in plasma etching, sputtering and implantation. Each value is that of the lowest electronic state found with the nuclei at rest. A real collision can be too fast to stay in that state, and can eject electrons, and in a solid the neighbours change the last few eV.", "method": "All-electron calculations in PySCF, spin-unrestricted, with scalar relativity (spin-free X2C), Gaussian nuclei, density fitting and no spin–orbit coupling. The basis is Dyall's uncontracted all-electron triple-zeta one, to which we added even-tempered diffuse functions, and d and f functions in its gaps. It has no counterpoise correction. Of the functionals, r²SCAN is the main one, and only ωB97M-V has a term for dispersion.", "search": "At each distance r²SCAN searched the spins and the numbers of filled σ, π, δ and φ orbitals, in the like double-zeta basis, with real orbitals and the symmetry C2v. It moved one electron at a time, tried the neighbouring distances' configurations and orbitals, and tried opposite spins on the two atoms. The other methods ranked up to twelve of its configurations within 2 eV of its lowest, in that basis. Its own lowest few and each of theirs were then run in the triple-zeta basis, where each method gives its lowest. They all start from r²SCAN's orbitals, so they can miss a state that it puts higher or lacks, as where Hartree–Fock would part the two spins further, or slide into another of the same symmetry. No solution's stability was tested, so one may be a saddle point, and too high. For each free atom, up to eight within 2 eV were run in every method. A d-block atom was also run from every high-spin filling of its s and d orbitals, and of their hybrids. Under about 100 eV, Hartree–Fock then made a like search of its own for the pair, and gives the lower of its two results. MP2 and CCSD(T) weren't run on that search's states.", "correlated_methods": "CCSD(T) is unrestricted MP2 in the triple-zeta basis, plus the difference between CCSD(T) and MP2 in the double-zeta one, without its highest empty orbitals. For the pair it's the lowest over the configurations that are lowest in r²SCAN, ωB97M-V or MP2. A run with an amplitude over 0.6 has broken down, and isn't counted, for the pair or for an atom. CCSD(T) also needs the same Hartree–Fock determinant in both bases. So under 100 eV it isn't given where a jump in the difference between their MP2 correlation energies suggests otherwise, as at about 0.2% of points. MP2 and CCSD(T) correlate the outer 33 of the 53 electrons, and are given only at distances where a gap still lies between those and the rest. In MP2 tests of four heavy pairs that freeze shallow shells, that raised the repulsion by up to 4% at 20 to 110 eV, and by up to 16% at a few eV.", "formulas": "ZBL, Kr–C and Molière aren't calculations of this pair. They're the general screened Coulomb formulas that simulators of sputtering and implantation use, with the last two on Firsov's screening length, as in SDTrimSP's manual (Mutzke et al., report IPP 2019-02).", "numerical_checks": "A sample of 89 pairs was searched again, about twice as widely. Atoms with open d shells are the hardest to search, and there is one such atom in 39 of those pairs, and two in 14. Of the sample's 1845 distances, the second search was over 0.05 eV lower at 5 (at worst by 0.08 eV, for Mg–La at 2.2 Å, or 4% of its energy of 2.11 eV), and the first at 4 (at worst by 0.12 eV, for Br–Zr at 2 Å, or 7.1% of its energy of -1.67 eV). At 24 test geometries of 12 pairs, a much finer grid, exact integrals on the same density, and dropping fewer nearly dependent functions each moved r²SCAN's repulsion by at most 0.004 eV, and at most 0.7%.", "lab_check": "This sort of pair hasn't been checked against measurements, which we have only for pairs of noble gases. Pairs of noble gases missed our check against 26 curves of 14 pairs, which were fitted to the scattering of fast beams between 1954 and 1974, and mostly come from one review (Leonas, Sov. Phys. Usp. 15, 266 (1973)). At the middles of those curves, from 0.4 to 78 eV, r²SCAN's closest approach is off by a mean 5.4% (the mark was 5%, the signed mean is +3.7% and the worst 13%), CCSD(T)'s by 5.4% and the ZBL formula's by 9.7%. In its changes between pairs, of a mean 0.61 Å, r²SCAN is off by 21% (the mark was a third), with the right sign in 219 of the 222 over 0.1 Å.", "doubts": ["Some of these results are doubtful; see the notes after them."], "free_atoms_in_r²SCAN": {"F": {"spin": 1, "highest_filled_level_eV": -10.77}, "Ru": {"spin": 4, "highest_filled_level_eV": -4.29}}, "energies_eV": [{"distance_Å": 0.2, "r²SCAN": 7508.5, "LDA": 7496.4, "PBE0": 7507.2, "ωB97M-V": 7509.6, "Hartree–Fock": 7516.9, "ZBL": 7427.8, "Kr–C": 7361.8, "Molière": 7130.5}, {"distance_Å": 0.25, "r²SCAN": 4665.4, "LDA": 4655.1, "PBE0": 4664.2, "ωB97M-V": 4666.1, "Hartree–Fock": 4671.9, "ZBL": 4619.5, "Kr–C": 4620.0, "Molière": 4558.3}, {"distance_Å": 0.3, "r²SCAN": 3034.8, "LDA": 3026.0, "PBE0": 3033.7, "ωB97M-V": 3035.3, "Hartree–Fock": 3039.8, "MP2": 3035.5, "CCSD(T)": 3036.3, "ZBL": 3038.1, "Kr–C": 3067.3, "Molière": 3110.3}, {"distance_Å": 0.35, "r²SCAN": 2066.3, "LDA": 2058.4, "PBE0": 2065.4, "ωB97M-V": 2066.7, "Hartree–Fock": 2070.3, "MP2": 2066.4, "CCSD(T)": 2067.2, "ZBL": 2082.4, "Kr–C": 2119.0, "Molière": 2222.0}, {"distance_Å": 0.4, "r²SCAN": 1465.8, "LDA": 1458.6, "PBE0": 1465.0, "ωB97M-V": 1466.2, "Hartree–Fock": 1469.3, "MP2": 1465.7, "CCSD(T)": 1466.5, "ZBL": 1474.2, "Kr–C": 1508.5, "Molière": 1640.6}, {"distance_Å": 0.45, "r²SCAN": 1070.9, "LDA": 1064.6, "PBE0": 1070.3, "ωB97M-V": 1071.5, "Hartree–Fock": 1074.3, "MP2": 1070.8, "CCSD(T)": 1071.6, "ZBL": 1071.2, "Kr–C": 1099.9, "Molière": 1240.9}, {"distance_Å": 0.5, "r²SCAN": 790.5, "LDA": 785.1, "PBE0": 789.9, "ωB97M-V": 790.9, "Hartree–Fock": 793.3, "MP2": 790.2, "CCSD(T)": 790.9, "ZBL": 795.2, "Kr–C": 817.9, "Molière": 955.8}, {"distance_Å": 0.6, "r²SCAN": 426.1, "LDA": 421.5, "PBE0": 425.3, "ωB97M-V": 425.8, "Hartree–Fock": 427.2, "MP2": 425.3, "CCSD(T)": 425.4, "ZBL": 461.2, "Kr–C": 474.3, "Molière": 589.1}, {"distance_Å": 0.7, "r²SCAN": 233.7, "LDA": 229.9, "PBE0": 233.0, "ωB97M-V": 233.3, "Hartree–Fock": 234.7, "MP2": 232.7, "CCSD(T)": 233.0, "ZBL": 281.7, "Kr–C": 289.2, "Molière": 376.0}, {"distance_Å": 0.8, "r²SCAN": 133.4, "LDA": 130.0, "PBE0": 132.9, "ωB97M-V": 132.9, "Hartree–Fock": 134.9, "MP2": 132.5, "CCSD(T)": 132.8, "ZBL": 178.8, "Kr–C": 183.3, "Molière": 245.7}, {"distance_Å": 0.9, "r²SCAN": 78.96, "LDA": 75.67, "PBE0": 78.56, "ωB97M-V": 78.51, "Hartree–Fock": 81.3, "MP2": 78.17, "CCSD(T)": 78.61, "ZBL": 116.9, "Kr–C": 119.6, "Molière": 163.3}, {"distance_Å": 1.0, "r²SCAN": 47.13, "LDA": 43.97, "PBE0": 46.87, "ωB97M-V": 46.8, "Hartree–Fock": 50.39, "MP2": 46.35, "CCSD(T)": 46.96, "ZBL": 78.3, "Kr–C": 79.93, "Molière": 109.9}, {"distance_Å": 1.1, "r²SCAN": 27.44, "LDA": 24.42, "PBE0": 27.28, "ωB97M-V": 27.19, "Hartree–Fock": 30.88, "MP2": 26.71, "CCSD(T)": 27.3, "ZBL": 53.5, "Kr–C": 54.37, "Molière": 74.79}, {"distance_Å": 1.2, "r²SCAN": 14.65, "LDA": 12.2, "PBE0": 14.66, "ωB97M-V": 14.64, "Hartree–Fock": 18.12, "MP2": 14.31, "CCSD(T)": 14.99, "ZBL": 37.19, "Kr–C": 37.52, "Molière": 51.3}, {"distance_Å": 1.3, "r²SCAN": 6.581, "LDA": 4.274, "PBE0": 6.621, "ωB97M-V": 6.547, "Hartree–Fock": 9.949, "MP2": 6.292, "CCSD(T)": 6.855, "ZBL": 26.26, "Kr–C": 26.19, "Molière": 35.43}, {"distance_Å": 1.4, "r²SCAN": 1.674, "LDA": -0.496, "PBE0": 1.738, "ωB97M-V": 1.6, "Hartree–Fock": 4.909, "MP2": 1.437, "CCSD(T)": 1.887, "ZBL": 18.81, "Kr–C": 18.44, "Molière": 24.62}, {"distance_Å": 1.5, "r²SCAN": -1.162, "LDA": -3.212, "PBE0": -1.088, "ωB97M-V": -1.297, "Hartree–Fock": 1.718, "MP2": -1.369, "CCSD(T)": -1.0, "ZBL": 13.64, "Kr–C": 13.09, "Molière": 17.2}, {"distance_Å": 1.6, "r²SCAN": -2.839, "LDA": -4.637, "PBE0": -2.622, "ωB97M-V": -2.912, "Hartree–Fock": -0.621, "MP2": -2.966, "CCSD(T)": -2.615, "ZBL": 10.02, "Kr–C": 9.341, "Molière": 12.06}], "closest_approach": {"about": "The turning point of a head-on collision with that energy in the centre-of-mass frame, by interpolating each method's energies.", "values": [{"energy_eV": 1, "distance_Å": {"r²SCAN": 1.419, "LDA": 1.362, "PBE0": 1.421, "ωB97M-V": 1.417, "Hartree–Fock": 1.524, "MP2": 1.412, "CCSD(T)": 1.425, "ZBL": 2.471, "Kr–C": 2.294, "Molière": 2.329}, "formulas'_errors_in_%_of_r²SCAN's_distance": {"ZBL": 74.1, "Kr–C": 61.6, "Molière": 64.1}, "of_the_methods_but_Hartree–Fock": {"spread_in_%_of_r²SCAN's_distance": 4.4, "against_ZBL": "all stop the atoms closer together"}}, {"energy_eV": 3, "distance_Å": {"r²SCAN": 1.367, "LDA": 1.322, "PBE0": 1.369, "ωB97M-V": 1.366, "Hartree–Fock": 1.457, "MP2": 1.362, "CCSD(T)": 1.372, "ZBL": 2.028, "Kr–C": 1.947, "Molière": 2.003}, "formulas'_errors_in_%_of_r²SCAN's_distance": {"ZBL": 48.3, "Kr–C": 42.4, "Molière": 46.5}, "of_the_methods_but_Hartree–Fock": {"spread_in_%_of_r²SCAN's_distance": 3.7, "against_ZBL": "all stop the atoms closer together"}}, {"energy_eV": 10, "distance_Å": {"r²SCAN": 1.252, "LDA": 1.224, "PBE0": 1.252, "ωB97M-V": 1.251, "Hartree–Fock": 1.299, "MP2": 1.248, "CCSD(T)": 1.256, "ZBL": 1.601, "Kr–C": 1.58, "Molière": 1.653}, "formulas'_errors_in_%_of_r²SCAN's_distance": {"ZBL": 27.9, "Kr–C": 26.2, "Molière": 32.1}, "of_the_methods_but_Hartree–Fock": {"spread_in_%_of_r²SCAN's_distance": 2.6, "against_ZBL": "all stop the atoms closer together"}}, {"energy_eV": 30, "distance_Å": {"r²SCAN": 1.084, "LDA": 1.066, "PBE0": 1.083, "ωB97M-V": 1.083, "Hartree–Fock": 1.106, "MP2": 1.08, "CCSD(T)": 1.083, "ZBL": 1.261, "Kr–C": 1.262, "Molière": 1.346}, "formulas'_errors_in_%_of_r²SCAN's_distance": {"ZBL": 16.3, "Kr–C": 16.4, "Molière": 24.1}, "of_the_methods_but_Hartree–Fock": {"spread_in_%_of_r²SCAN's_distance": 1.7, "against_ZBL": "all stop the atoms closer together"}}, {"energy_eV": 100, "distance_Å": {"r²SCAN": 0.854, "LDA": 0.848, "PBE0": 0.854, "ωB97M-V": 0.854, "Hartree–Fock": 0.858, "MP2": 0.853, "CCSD(T)": 0.854, "ZBL": 0.938, "Kr–C": 0.944, "Molière": 1.024}, "formulas'_errors_in_%_of_r²SCAN's_distance": {"ZBL": 9.8, "Kr–C": 10.5, "Molière": 19.9}, "of_the_methods_but_Hartree–Fock": {"spread_in_%_of_r²SCAN's_distance": 0.7, "against_ZBL": "all stop the atoms closer together"}}, {"energy_eV": 300, "distance_Å": {"r²SCAN": 0.658, "LDA": 0.655, "PBE0": 0.657, "ωB97M-V": 0.658, "Hartree–Fock": 0.658, "MP2": 0.657, "CCSD(T)": 0.657, "ZBL": 0.687, "Kr–C": 0.692, "Molière": 0.753}, "formulas'_errors_in_%_of_r²SCAN's_distance": {"ZBL": 4.4, "Kr–C": 5.3, "Molière": 14.4}, "of_the_methods_but_Hartree–Fock": {"spread_in_%_of_r²SCAN's_distance": 0.3, "against_ZBL": "all stop the atoms closer together"}}, {"energy_eV": 1000, "distance_Å": {"r²SCAN": 0.4612, "LDA": 0.4602, "PBE0": 0.4611, "ωB97M-V": 0.4613, "Hartree–Fock": 0.4618, "MP2": 0.4612, "CCSD(T)": 0.4613, "ZBL": 0.4613, "Kr–C": 0.4657, "Molière": 0.4911}, "formulas'_errors_in_%_of_r²SCAN's_distance": {"ZBL": 0.0, "Kr–C": 1.0, "Molière": 6.5}, "of_the_methods_but_Hartree–Fock": {"spread_in_%_of_r²SCAN's_distance": 0.2, "against_ZBL": "they disagree on the sign"}}, {"energy_eV": 3000, "distance_Å": {"r²SCAN": 0.3014, "LDA": 0.3011, "PBE0": 0.3014, "ωB97M-V": 0.3014, "Hartree–Fock": 0.3016, "MP2": 0.3014, "CCSD(T)": 0.3015, "ZBL": 0.3016, "Kr–C": 0.3029, "Molière": 0.3051}, "formulas'_errors_in_%_of_r²SCAN's_distance": {"ZBL": 0.1, "Kr–C": 0.5, "Molière": 1.2}, "of_the_methods_but_Hartree–Fock": {"spread_in_%_of_r²SCAN's_distance": 0.1, "against_ZBL": "all stop the atoms closer together"}}]}, "momentum_transfer_cross_section": {"about": "The classical scattering integral of 1 − cos θ over the impact area, at that energy in the centre-of-mass frame, by our own quadrature. A calculated curve counts only where it's positive, so the pair's attraction is left out. The nuclear stopping is the energy that the moving atom loses to one at rest, integrated over the impact area, and so is that area times half its loss in a head-on collision. It's for the elements' mean masses, and leaves out electronic stopping.", "values": [{"energy_eV": 100, "area_Å²": {"r²SCAN": 2.72, "LDA": 2.66, "PBE0": 2.71, "ωB97M-V": 2.71, "Hartree–Fock": 2.76, "MP2": 2.7, "CCSD(T)": 2.71, "ZBL": 3.33, "Kr–C": 3.37, "Molière": 3.93}, "formulas'_errors_in_%_of_r²SCAN's_area": {"ZBL": 22.7, "Kr–C": 24.2, "Molière": 44.7}, "nuclear_stopping": {"F on Ru": {"energy_in_the_laboratory_eV": 119, "eV_Å²": {"r²SCAN": 86.0, "ZBL": 105.0}}, "Ru on F": {"energy_in_the_laboratory_eV": 632, "eV_Å²": {"r²SCAN": 457.0, "ZBL": 561.0}}}}, {"energy_eV": 300, "area_Å²": {"r²SCAN": 1.64, "LDA": 1.63, "PBE0": 1.64, "ωB97M-V": 1.64, "Hartree–Fock": 1.64, "MP2": 1.64, "CCSD(T)": 1.64, "ZBL": 1.85, "Kr–C": 1.88, "Molière": 2.23}, "formulas'_errors_in_%_of_r²SCAN's_area": {"ZBL": 12.9, "Kr–C": 14.6, "Molière": 36.1}, "nuclear_stopping": {"F on Ru": {"energy_in_the_laboratory_eV": 356, "eV_Å²": {"r²SCAN": 156.0, "ZBL": 176.0}}, "Ru on F": {"energy_in_the_laboratory_eV": 1896, "eV_Å²": {"r²SCAN": 829.0, "ZBL": 935.0}}}}, {"energy_eV": 1000, "area_Å²": {"r²SCAN": 0.86, "LDA": 0.857, "PBE0": 0.86, "ωB97M-V": 0.86, "Hartree–Fock": 0.86, "MP2": 0.86, "CCSD(T)": 0.86, "ZBL": 0.878, "Kr–C": 0.895, "Molière": 1.03}, "formulas'_errors_in_%_of_r²SCAN's_area": {"ZBL": 2.0, "Kr–C": 4.0, "Molière": 19.8}, "nuclear_stopping": {"F on Ru": {"energy_in_the_laboratory_eV": 1188, "eV_Å²": {"r²SCAN": 272.0, "ZBL": 278.0}}, "Ru on F": {"energy_in_the_laboratory_eV": 6320, "eV_Å²": {"r²SCAN": 1450.0, "ZBL": 1480.0}}}}, {"energy_eV": 3000, "area_Å²": {"r²SCAN": 0.399, "LDA": 0.397, "PBE0": 0.398, "ωB97M-V": 0.399, "Hartree–Fock": 0.399, "MP2": 0.399, "CCSD(T)": 0.399, "ZBL": 0.398, "Kr–C": 0.404, "Molière": 0.431}, "formulas'_errors_in_%_of_r²SCAN's_area": {"ZBL": -0.1, "Kr–C": 1.4, "Molière": 8.1}, "nuclear_stopping": {"F on Ru": {"energy_in_the_laboratory_eV": 3564, "eV_Å²": {"r²SCAN": 378.0, "ZBL": 378.0}}, "Ru on F": {"energy_in_the_laboratory_eV": 18960, "eV_Å²": {"r²SCAN": 2010.0, "ZBL": 2010.0}}}}]}, "electronic_states": {"about": "In r²SCAN. The screening is the energy as a share of the bare nuclei's repulsion. The spin is the excess of electrons with one spin over those with the other, or 2S. Where S² is well over S(S + 1), the determinant mixes several spin states, and its spin needn't be the true ground state's. Other methods' spins are given where their lowest configuration's differs. A dipole is positive if the second atom's end is. The next configuration's energy is over the lowest's, and is given only where one that was run lies within 1 eV. It has to differ in its numbers of σ, π, δ or φ electrons, or of doubly filled orbitals.", "values": [{"distance_Å": 0.2, "screening": 0.263, "electrons": "23 σ, 22 π, 8 δ", "spin": 3, "S²": 3.75, "highest_filled_level_eV": -4.81, "dipole_D": 0.86, "next_configuration_eV": 0.44, "starts_tried": 9}, {"distance_Å": 0.25, "screening": 0.205, "electrons": "23 σ, 22 π, 8 δ", "spin": 3, "S²": 3.75, "highest_filled_level_eV": -4.63, "dipole_D": 1.36, "starts_tried": 14}, {"distance_Å": 0.3, "screening": 0.16, "electrons": "23 σ, 22 π, 8 δ", "spin": 3, "S²": 3.75, "highest_filled_level_eV": -4.51, "dipole_D": 0.97, "starts_tried": 13}, {"distance_Å": 0.35, "screening": 0.127, "electrons": "23 σ, 22 π, 8 δ", "spin": 3, "S²": 3.76, "highest_filled_level_eV": -4.6, "dipole_D": 0.82, "starts_tried": 13}, {"distance_Å": 0.4, "screening": 0.103, "electrons": "23 σ, 22 π, 8 δ", "spin": 3, "S²": 3.76, "highest_filled_level_eV": -4.82, "dipole_D": 0.59, "starts_tried": 12}, {"distance_Å": 0.45, "screening": 0.0845, "electrons": "23 σ, 22 π, 8 δ", "spin": 3, "S²": 3.76, "highest_filled_level_eV": -5.03, "dipole_D": -0.1, "starts_tried": 11}, {"distance_Å": 0.5, "screening": 0.0693, "electrons": "23 σ, 22 π, 8 δ", "spin": 3, "S²": 3.76, "highest_filled_level_eV": -4.69, "dipole_D": -0.66, "starts_tried": 12}, {"distance_Å": 0.6, "screening": 0.0448, "electrons": "24 σ, 21 π, 8 δ", "spin": 1, "S²": 0.81, "highest_filled_level_eV": -4.32, "dipole_D": -1.75, "spin_in_other_methods": {"Hartree–Fock": 3}, "next_configuration_eV": 0.11, "starts_tried": 12}, {"distance_Å": 0.7, "screening": 0.0287, "electrons": "24 σ, 21 π, 8 δ", "spin": 1, "S²": 0.78, "highest_filled_level_eV": -4.01, "dipole_D": -2.33, "spin_in_other_methods": {"Hartree–Fock": 3}, "next_configuration_eV": 0.39, "starts_tried": 12}, {"distance_Å": 0.8, "screening": 0.0187, "electrons": "24 σ, 21 π, 8 δ", "spin": 1, "S²": 0.77, "highest_filled_level_eV": -3.78, "dipole_D": -2.94, "spin_in_other_methods": {"Hartree–Fock": 3}, "next_configuration_eV": 0.51, "starts_tried": 11}, {"distance_Å": 0.9, "screening": 0.0125, "electrons": "24 σ, 21 π, 8 δ", "spin": 1, "S²": 0.76, "highest_filled_level_eV": -3.64, "dipole_D": -3.5, "spin_in_other_methods": {"Hartree–Fock": 3}, "next_configuration_eV": 0.46, "starts_tried": 11}, {"distance_Å": 1.0, "screening": 0.00827, "electrons": "24 σ, 21 π, 8 δ", "spin": 1, "S²": 0.75, "highest_filled_level_eV": -3.75, "dipole_D": -3.66, "spin_in_other_methods": {"Hartree–Fock": 3}, "next_configuration_eV": 0.32, "starts_tried": 15}, {"distance_Å": 1.1, "screening": 0.00529, "electrons": "24 σ, 21 π, 8 δ", "spin": 1, "S²": 0.76, "highest_filled_level_eV": -4.33, "dipole_D": -3.07, "spin_in_other_methods": {"Hartree–Fock": 3}, "next_configuration_eV": 0.01, "starts_tried": 17}, {"distance_Å": 1.2, "screening": 0.00308, "electrons": "23 σ, 22 π, 8 δ", "spin": 3, "S²": 3.75, "highest_filled_level_eV": -3.98, "dipole_D": -2.21, "next_configuration_eV": 0.44, "starts_tried": 16}, {"distance_Å": 1.3, "screening": 0.0015, "electrons": "23 σ, 22 π, 8 δ", "spin": 3, "S²": 3.75, "highest_filled_level_eV": -4.15, "dipole_D": -1.26, "next_configuration_eV": 0.61, "starts_tried": 17}, {"distance_Å": 1.4, "screening": 0.000411, "electrons": "23 σ, 22 π, 8 δ", "spin": 3, "S²": 3.75, "highest_filled_level_eV": -3.99, "dipole_D": -0.28, "next_configuration_eV": 0.3, "starts_tried": 19}, {"distance_Å": 1.5, "screening": -0.000306, "electrons": "23 σ, 22 π, 8 δ", "spin": 3, "S²": 3.75, "highest_filled_level_eV": -3.91, "dipole_D": 0.68, "spin_in_other_methods": {"Hartree–Fock": 5}, "next_configuration_eV": 0.05, "starts_tried": 18}, {"distance_Å": 1.6, "screening": -0.000797, "electrons": "24 σ, 22 π, 7 δ", "spin": 3, "S²": 3.76, "highest_filled_level_eV": -4.58, "dipole_D": 1.98, "spin_in_other_methods": {"Hartree–Fock": 5}, "next_configuration_eV": 0.15, "starts_tried": 23}]}, "convergence_with_the_basis": [{"distance_Å": 0.3, "r²SCAN_eV": {"double_zeta": 3050.7, "triple_zeta": 3034.8, "quadruple_zeta": 3033.5}, "triple_over_quadruple_in_%": 0.0}, {"distance_Å": 0.7, "r²SCAN_eV": {"double_zeta": 237.4, "triple_zeta": 233.7, "quadruple_zeta": 233.0}, "triple_over_quadruple_in_%": 0.3}, {"distance_Å": 1.1, "r²SCAN_eV": {"double_zeta": 28.12, "triple_zeta": 27.44, "quadruple_zeta": 27.34}, "triple_over_quadruple_in_%": 0.4}, {"distance_Å": 1.4, "r²SCAN_eV": {"double_zeta": 1.867, "triple_zeta": 1.674, "quadruple_zeta": 1.666}, "triple_over_quadruple_in_%": 0.5}], "against_VASP": {"about": "How close VASP's PAW files can come. These are other runs than those above: r²SCAN without spin and with Fermi smearing of 0.3 eV, for the pair and its atoms, so that both codes treat spin and occupations alike. The values are free energies. VASP had its PBE-made files, a cubic box of 11 Å and the stated cutoff. Its error is against PySCF with all electrons, and includes those of its frozen cores, its overlapping spheres, its cutoff and its box, and that of PySCF's basis. The box's reached 3.5% in tests with Cs, at 3 eV. VASP's error is given as a percentage only where the all-electron repulsion is over 3 eV. A null is a run that didn't converge or finish, as VASP's may not where its spheres overlap far.", "values": [{"distance_Å": 0.8, "all_electrons_eV": 131.2, "VASP_eV": {"F and Ru at 400 eV": 116.6, "F and Ru_pv at 400 eV": 171.1, "F_h_GW and Ru_sv_GW at 900 eV": 144.7}, "error_in_%": {"F and Ru at 400 eV": -11.1, "F and Ru_pv at 400 eV": 30.5, "F_h_GW and Ru_sv_GW at 900 eV": 10.3}}, {"distance_Å": 0.9, "all_electrons_eV": 76.65, "VASP_eV": {"F and Ru at 400 eV": 69.91, "F and Ru_pv at 400 eV": 99.32, "F_h_GW and Ru_sv_GW at 900 eV": 81.18}, "error_in_%": {"F and Ru at 400 eV": -8.8, "F and Ru_pv at 400 eV": 29.6, "F_h_GW and Ru_sv_GW at 900 eV": 5.9}}, {"distance_Å": 1.0, "all_electrons_eV": 44.89, "VASP_eV": {"F and Ru at 400 eV": 40.51, "F and Ru_pv at 400 eV": 55.52, "F_h_GW and Ru_sv_GW at 900 eV": 46.77}, "error_in_%": {"F and Ru at 400 eV": -9.7, "F and Ru_pv at 400 eV": 23.7, "F_h_GW and Ru_sv_GW at 900 eV": 4.2}}, {"distance_Å": 1.1, "all_electrons_eV": 25.25, "VASP_eV": {"F and Ru at 400 eV": 21.99, "F and Ru_pv at 400 eV": 29.19, "F_h_GW and Ru_sv_GW at 900 eV": 26.11}, "error_in_%": {"F and Ru at 400 eV": -12.9, "F and Ru_pv at 400 eV": 15.6, "F_h_GW and Ru_sv_GW at 900 eV": 3.4}}, {"distance_Å": 1.2, "all_electrons_eV": 12.85, "VASP_eV": {"F and Ru at 400 eV": 10.63, "F and Ru_pv at 400 eV": 13.99, "F_h_GW and Ru_sv_GW at 900 eV": 13.19}, "error_in_%": {"F and Ru at 400 eV": -17.2, "F and Ru_pv at 400 eV": 8.9, "F_h_GW and Ru_sv_GW at 900 eV": 2.6}}, {"distance_Å": 1.3, "all_electrons_eV": 5.046, "VASP_eV": {"F and Ru at 400 eV": 3.857, "F and Ru_pv at 400 eV": 5.413, "F_h_GW and Ru_sv_GW at 900 eV": 5.171}, "error_in_%": {"F and Ru at 400 eV": -23.6, "F and Ru_pv at 400 eV": 7.3, "F_h_GW and Ru_sv_GW at 900 eV": 2.5}}, {"distance_Å": 1.4, "all_electrons_eV": 0.233, "VASP_eV": {"F and Ru at 400 eV": -0.197, "F and Ru_pv at 400 eV": 0.464, "F_h_GW and Ru_sv_GW at 900 eV": 0.283}}, {"distance_Å": 1.5, "all_electrons_eV": -2.643, "VASP_eV": {"F and Ru at 400 eV": -2.682, "F and Ru_pv at 400 eV": -2.461, "F_h_GW and Ru_sv_GW at 900 eV": -2.619}}, {"distance_Å": 1.6, "all_electrons_eV": -4.269, "VASP_eV": {"F and Ru at 400 eV": -4.186, "F and Ru_pv at 400 eV": -4.147, "F_h_GW and Ru_sv_GW at 900 eV": -4.255}}, {"distance_Å": 1.8, "all_electrons_eV": -5.426, "VASP_eV": {"F and Ru at 400 eV": -5.375, "F and Ru_pv at 400 eV": -5.38, "F_h_GW and Ru_sv_GW at 900 eV": -5.418}}, {"distance_Å": 2.0, "all_electrons_eV": -5.299, "VASP_eV": {"F and Ru at 400 eV": -5.287, "F and Ru_pv at 400 eV": -5.279, "F_h_GW and Ru_sv_GW at 900 eV": -5.29}}]}, "notes_on_the_results": {"doubts": ["At 1.6 Å a coupled-cluster amplitude is over 0.25, so one determinant describes the pair poorly, and MP2 and CCSD(T) are less sure there."]}, "run_times": ["a free atom's levels in PySCF, in r²SCAN and then Hartree–Fock, to choose its frozen core, 2 runs (1 atoms): 3 to 31 s each on 16 vCPUs (AMD EPYC).", "all-electron runs of a free atom in PySCF: a search of its configurations in r²SCAN, and then LDA, PBE0, ωB97M-V, Hartree–Fock, MP2 and CCSD(T), 2 runs (1 atoms): 6 to 191 s each on 16 vCPUs (AMD EPYC).", "all-electron runs of the pair at each distance in PySCF: a search of its configurations in r²SCAN, and then LDA, PBE0, ωB97M-V, Hartree–Fock, MP2 and CCSD(T) (2 atoms): 2,890 s on 32 vCPUs (AMD EPYC).", "a search of the pair's configurations, in all-electron Hartree–Fock in PySCF (2 atoms): 576 s on 16 vCPUs (AMD EPYC).", "all-electron runs of a free atom in PySCF, from each high-spin filling of its s and d orbitals: r²SCAN, LDA, PBE0, ωB97M-V, Hartree–Fock, MP2 and CCSD(T) (1 atoms): 542 s on 16 vCPUs (AMD EPYC).", "a wider search of the pair's configurations, in all-electron r²SCAN in PySCF (2 atoms): 276 s on 32 vCPUs (AMD EPYC).", "all-electron r²SCAN single points without spin in PySCF, of the pair and its atoms (2 atoms): 81 s on 16 vCPUs (AMD EPYC)."]}